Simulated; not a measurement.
{"formula": "PrZr2F11", "space_group": "Ibam", "property": "band gap", "method": {"name": "HSE06, without phonons or spin–orbit coupling", "program": "our DFT code"}, "notes": ["HSE06's band edges were sought on its k-mesh, at points where the ground state's bands lie at or near their edges, and where its own levels pointed to a narrower gap. So a place that symmetry doesn't fix is usually taken from those bands, and is only rough.", "Real 4f levels can lie within the gap, and absorb light below it.", "Coordinates of k are in the reciprocal axes of the conventional cell.", "The remaining notes are on the crystal's structure and ground state.", "Pr is calculated as trivalent, with its 4f electrons held in the core, so their moment and levels are left out. Its PAW file is pslibrary's, regenerated with an added f projector that was set by agreement with VASP.", "Pr's filled 4f level can really lie above the anions' bands, and narrow the gap greatly. Pr₂O₃'s measured optical gap is 3.9 eV (quoted by Boust et al., arXiv:2110.00400), while in our test HSE06 gave 5.3 with Pr's 4f shell frozen."], "structure": {"cell": {"a": 7.801, "b": 10.098, "c": 11.017}, "sites": [["Pr", "4a", 0, 0, 0.25], ["Zr", "8j", 0.1329, 0.3193, 0], ["F", "4d", 0.5, 0, 0], ["F", "8j", 0.13, 0.7193, 0], ["F", "16k", 0.1028, 0.1858, 0.1365], ["F", "16k", 0.2353, 0.0766, 0.3714]], "relaxed_in": "r²SCAN", "starting_structure": "a measured one from the Crystallography Open Database"}, "values": {"band_gap_eV": 8.31, "gap_type": "indirect, but nearly direct", "valence_top_at": "near k = (0.75, 0, 0)", "conduction_bottom_at": "Γ", "least_direct_gap_eV": 8.33, "least_direct_gap_at": "zone-boundary point k = (0, 0, 1)"}, "ground_state": {"method": "r²SCAN", "program": "our DFT code", "energy_above_hull_meV_per_atom": 10, "band_gap_eV": 6.74, "magnetic_order_without_4f_moments": "none"}, "notes_on_the_results": {"on_the_method": {"known_error": "In our tests on 19 halides to which it gave over 6 eV, HSE06 was 2 eV narrower than the measured gap on average."}}, "run_times": {"this_property": ["Our DFT code, HSE06 single point with band energies (28 atoms, 16 k-points, bands at 4 k-points): 2.6 min on 16 vCPUs (AMD EPYC)."]}}